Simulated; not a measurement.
{"material": "amorphous La₅₈Hf₃₃Al₉ oxide", "family": "amorphous high-κ oxides", "design": {"base": "La", "second": "Al", "second_percent": 9, "third": "Hf", "third_percent": 33, "fourth": null, "fourth_percent": 0, "nitrogen": 0}, "nominal_atomic_percent": {"Al": 3.38, "Hf": 12.38, "La": 21.76, "O": 62.48}, "method": "One cell of this glass, which learned potentials quenched from the melt and DFT then relaxed. One cell's values scatter about the glass's. Springs kept the hot anions from pairing. So fast a quench leaves more disorder than a real glass has, and the composition may really crystallise or unmix. VASP then calculated the cells in r²SCAN+rVV10 at one k-point, without spin. A cell counts as relaxed if no force is over 0.15 eV/Å. A learned potential proposes how the ions follow a strain or a field, and directions in which it slides are pinned. That can leave one cell's modulus a fifth too high. The moduli are Voigt's averages, an upper bound. Neighbours are counted within 1.32 times the cation's usual distance to its three nearest anions, and their means are over the cations. The mean bond length averages each kind of bond's median. The formation energy is from the elements' crystals and molecules, whose runs had their own cutoff and k-meshes, with no correction. The electrons' responses are plain r²SCAN's. The spectrum is of independent electrons on a finer mesh, with the empty bands raised by HSE06's shift. Tauc's line is fitted where α is 30,000 to 200,000 per cm, and no gap is given where it ends well below the cells' lowest transitions. The index is at 633 nm, from ε∞ in a finite field, with that spectrum's dispersion.", "check_against_measurements": {"summary": "Against measurements on dense films and bulk glasses of oxides and oxynitrides, this method's mean error, and its root-mean-square error in a change, were: density 1% low and 5% (45 cases); Young's modulus 18% low and 21% (29 cases); index 1% high and 3% (34 cases); dielectric constant κ 3% low and 37% (76 cases); Tauc gap 13% low and 23% (31 cases, and 1 with no value). Over amorphous materials of all sorts, they were 1% high and 2% for 50 bond lengths, and 1% high and 13% for 53 coordination numbers. No formation energy or thermal conductivity was compared.", "properties": {"density": {"bar": "met", "least_change_taken_as_resolved": "12%"}, "Young's modulus": {"bar": "missed, with an error in a change of 21% (23% among films), against a bar of 11% and 64% for predicting no change", "least_change_taken_as_resolved": "26%"}, "refractive index": {"bar": "missed, with an error in a change of 4.1% among films, against a bar of 3.5% and 19% for predicting no change", "least_change_taken_as_resolved": "7%"}, "dielectric constant κ": {"bar": "missed, with an error in a change of 37% (45% among films), against a bar of 15% and 90% for predicting no change", "least_change_taken_as_resolved": "57%"}, "Tauc gap": {"bar": "missed, with an error in a change of 23%, against a bar of 9% and 39% for predicting no change", "least_change_taken_as_resolved": "26%"}, "mean bond length": {"bar": "missed, with an error in a change of 2.7% among films, against a bar of 2% and 22% for predicting no change", "least_change_taken_as_resolved": "4%"}, "mean coordination number": {"bar": "missed, with an error in a change of 13% (15% among films), against a bar of 10% and 69% for predicting no change", "least_change_taken_as_resolved": "17%"}}}, "known_limit": "In the comparison with measurements, five of nine films with much La or Zr had a calculated κ of 1.6 to 1.8 times the measured one, though two of LaLuO₃ had a third too little. So a rise in κ that comes from adding either may not be real.", "atoms_in_the_cell": {"Al": 4, "Hf": 12, "La": 22, "O": 63}, "density_g_per_cm3": 6.968, "youngs_modulus_gpa": 106.379, "mean_coordination": 6.289, "mean_bond_length_angstrom": 2.31, "formation_energy_ev_per_atom": -3.684, "static_dielectric_constant": 21.919, "refractive_index": 2.044, "tauc_gap_ev": 5.383, "bulk_modulus_gpa": 96.379, "shear_modulus_gpa": 40.416, "electronic_dielectric_constant": 4.059, "hse06_gap_between_levels_at_gamma_ev": 5.239, "failures": [], "structure_from_the_learned_potential": {"cubic_cell_side_angstrom": 11.496, "positions_angstrom": {"Al": [[0.776, 0.529, 6.186], [10.318, 0.182, 3.72], [8.716, 9.342, 4.846], [1.297, 3.586, 5.82]], "Hf": [[6.932, 0.39, 3.977], [6.066, 4.385, 8.184], [2.702, 6.809, 6.389], [6.309, 0.066, 0.045], [7.227, 5.536, 3.217], [5.626, 2.847, 2.256], [0.057, 11.153, 0.194], [9.603, 0.327, 7.124], [8.868, 2.061, 9.707], [4.453, 1.208, 9.136], [3.202, 0.416, 1.078], [8.09, 6.747, 6.158]], "La": [[5.256, 7.507, 8.629], [8.884, 9.183, 9.949], [4.721, 4.357, 5.274], [1.335, 2.508, 2.568], [11.494, 5.67, 8.311], [0.841, 1.952, 9.293], [11.447, 5.013, 0.329], [8.663, 8.424, 1.786], [6.529, 10.606, 7.295], [8.813, 3.024, 5.437], [5.038, 8.327, 0.676], [1.528, 8.134, 11.153], [5.289, 8.296, 4.439], [2.464, 9.968, 8.275], [1.61, 9.557, 3.295], [7.646, 5.201, 11.058], [10.74, 5.837, 3.783], [11.271, 8.704, 6.27], [9.147, 2.266, 1.557], [2.81, 6.095, 2.566], [3.714, 0.824, 5.132], [3.841, 4.257, 11.063]], "O": [[7.605, 3.526, 2.928], [7.248, 8.589, 5.826], [8.61, 0.068, 8.78], [9.938, 6.94, 7.086], [7.855, 0.73, 5.961], [3.584, 8.742, 9.905], [8.845, 1.153, 3.62], [4.662, 10.545, 0.887], [7.749, 10.035, 3.541], [4.419, 5.678, 7.293], [3.928, 8.448, 6.78], [11.362, 6.796, 10.263], [1.343, 7.679, 7.751], [7.454, 3.439, 9.256], [10.142, 9.76, 0.523], [6.539, 0.95, 2.018], [10.845, 0.938, 5.253], [5.571, 5.557, 9.938], [0.683, 6.919, 1.871], [8.886, 5.999, 2.102], [1.991, 4.299, 1.231], [7.023, 8.927, 8.716], [8.247, 7.374, 11.137], [3.74, 2.267, 1.944], [11.067, 0.639, 2.192], [4.547, 1.362, 11.188], [4.372, 0.178, 7.346], [2.619, 0.559, 9.316], [2.495, 3.345, 4.531], [2.648, 0.195, 3.065], [1.096, 4.134, 9.847], [0.037, 11.258, 7.585], [9.275, 9.953, 6.445], [7.229, 6.073, 7.826], [1.533, 1.273, 0.299], [10.475, 9.969, 4.033], [6.005, 0.008, 9.513], [9.54, 3.646, 10.945], [1.712, 10.192, 1.068], [7.183, 9.787, 0.237], [6.42, 6.239, 4.951], [10.559, 1.111, 10.606], [11.161, 3.961, 5.278], [5.964, 3.868, 0.571], [5.472, 10.783, 4.875], [9.884, 2.273, 7.844], [1.799, 10.735, 5.594], [5.577, 2.001, 4.262], [1.543, 2.021, 6.681], [6.472, 7.341, 2.384], [5.227, 4.714, 3.035], [3.712, 6.428, 4.715], [7.873, 1.323, 11.27], [6.641, 3.626, 6.441], [3.492, 6.537, 0.373], [3.589, 8.4, 2.66], [4.486, 3.159, 8.797], [1.22, 7.464, 4.93], [10.855, 3.773, 2.295], [8.673, 5.22, 4.825], [1.74, 5.018, 6.759], [0.669, 10.047, 10.086], [9.354, 7.721, 4.529]]}}, "structure_relaxed_by_dft": {"cubic_cell_side_angstrom": 11.459, "positions_angstrom": {"Al": [[0.835, 0.54, 6.072], [10.279, 0.164, 3.649], [8.758, 9.311, 4.846], [1.289, 3.685, 5.721]], "Hf": [[6.942, 0.379, 3.976], [6.005, 4.361, 8.184], [2.761, 6.774, 6.45], [6.288, 0.005, 0.076], [7.194, 5.557, 3.268], [5.59, 2.83, 2.28], [0.021, 11.082, 0.096], [9.628, 0.407, 7.072], [8.813, 2.018, 9.655], [4.47, 1.201, 9.118], [3.152, 0.42, 1.055], [8.091, 6.778, 6.236]], "La": [[5.335, 7.512, 8.664], [9.245, 8.677, 9.623], [4.659, 4.336, 5.272], [1.281, 2.499, 2.519], [11.459, 5.617, 8.222], [0.843, 1.962, 9.239], [11.314, 5.035, 0.325], [8.597, 8.458, 1.667], [6.621, 10.58, 7.336], [8.766, 3.06, 5.401], [4.949, 8.295, 0.74], [1.517, 8.066, 11.074], [5.278, 8.276, 4.458], [2.512, 9.949, 8.241], [1.523, 9.466, 3.205], [7.568, 5.13, 11.042], [10.722, 5.843, 3.791], [11.3, 8.689, 6.253], [9.067, 2.251, 1.539], [2.739, 6.017, 2.643], [3.738, 0.683, 5.087], [3.751, 4.23, 11.048]], "O": [[7.572, 3.547, 2.95], [7.284, 8.594, 5.814], [8.587, 0.107, 8.687], [9.823, 7.149, 7.406], [7.854, 0.742, 5.922], [3.605, 8.701, 9.896], [8.829, 1.166, 3.605], [4.604, 10.527, 0.948], [7.784, 10.009, 3.55], [4.442, 5.677, 7.305], [3.984, 8.42, 6.817], [11.182, 6.828, 10.175], [1.383, 7.631, 7.772], [7.327, 3.323, 9.264], [10.118, 9.636, 0.337], [6.551, 0.968, 2.019], [10.866, 0.943, 5.146], [5.512, 5.543, 9.93], [0.655, 6.963, 1.882], [8.858, 6.049, 2.167], [1.89, 4.279, 1.182], [7.202, 8.807, 8.626], [8.261, 7.277, 11.048], [3.699, 2.262, 1.946], [10.957, 0.573, 2.072], [4.538, 1.348, 11.166], [4.398, 0.179, 7.324], [2.631, 0.572, 9.285], [2.267, 3.829, 4.254], [2.528, 0.203, 3.037], [1.017, 4.177, 9.816], [0.119, 11.414, 7.562], [9.335, 9.986, 6.415], [7.263, 5.983, 7.881], [1.501, 1.271, 0.231], [10.461, 9.911, 3.959], [5.972, 11.384, 9.521], [9.466, 3.626, 10.914], [1.688, 10.136, 0.973], [7.026, 9.661, 0.383], [6.404, 6.248, 5.023], [10.548, 1.115, 10.493], [11.054, 4.084, 5.485], [5.895, 3.849, 0.596], [5.484, 10.708, 4.847], [9.851, 2.347, 7.808], [1.777, 10.592, 5.59], [5.534, 1.974, 4.265], [1.721, 2.033, 6.317], [6.415, 7.302, 2.414], [5.198, 4.704, 3.071], [3.723, 6.443, 4.747], [7.88, 1.227, 11.232], [6.569, 3.607, 6.428], [3.407, 6.483, 0.395], [3.525, 8.369, 2.71], [4.402, 3.156, 8.789], [1.185, 7.339, 4.945], [10.768, 3.766, 2.322], [8.644, 5.268, 4.877], [1.849, 4.953, 6.808], [0.649, 9.959, 9.945], [9.481, 7.692, 4.755]]}}, "run_times": ["melt and quench on the learned potential PET-MAD-S 1.6 (with VASP's single points, to correct its pressure), 6 runs (96 to 104 atoms): 8,119 to 9,483 s each on 4 vCPUs (AMD EPYC).", "r²SCAN+rVV10 relaxation in VASP, 6 runs (96 to 104 atoms): 1,183 to 6,062 s each on 16 vCPUs (AMD EPYC, Intel Xeon).", "r²SCAN response to a field in VASP, 4 runs (96 to 101 atoms): 1,207 to 4,452 s each on 16 vCPUs (AMD EPYC, Intel Xeon).", "r²SCAN+rVV10 force constants in VASP, 4 runs (96 to 101 atoms): 1,304 to 3,466 s each on 16 vCPUs (AMD EPYC).", "r²SCAN+rVV10 elastic constants in VASP, 6 runs (96 to 104 atoms): 1,551 to 5,838 s each on 16 vCPUs (AMD EPYC, Intel Xeon).", "HSE06 levels in VASP, 4 runs (96 to 101 atoms): 284 to 907 s each on 16 vCPUs (AMD EPYC, Intel Xeon).", "r²SCAN optical spectrum in VASP, 4 runs (96 to 101 atoms): 1,308 to 2,347 s each on 16 vCPUs (AMD EPYC)."]}